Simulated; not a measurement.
{"formula": "Zr3VRu4", "space_group": "P4/mmm", "property": "electric field gradients and quadrupole couplings", "method": {"name": "r²SCAN", "program": "dft", "known_error": "In our tests on 74 crystals, none a known magnet or with a U, 83 quadrupole couplings lay typically 10% from the measured ones, but small ones can be far off, and in four salts with nearly degenerate d orbitals Fe's Mössbauer splittings were mostly 1.6 to 3 times too large."}, "notes": ["The gradients are for atoms at rest. Vzz is the tensor's principal value of largest size. A coupling is the size of eQVzz/h, for the isotope's tabulated quadrupole moment Q (Stone, IAEA, INDC(NDS)-0833, 2021). A site's number counts its element's sites in the structure's order.", "The gradients are those of the magnetic state, whose order, uneven filling of the orbitals or slight distortion can give a site a gradient or an asymmetry that the structure's symmetry forbids. Where it makes a site's atoms differ, the largest is given. An NQR line leaves out the hyperfine field of that order, which would split it.", "The remaining notes are on the crystal's structure and ground state.", "r²SCAN can give a metal moments that are too large, or that the real one lacks, and can choose the wrong order."], "caution": "Some of these results are doubtful; see the notes after them.", "values": {"sites": {"Zr1": {"Vzz_1e21_V_per_m2": -0.4, "asymmetry": 0.37, "isotope": "91Zr", "quadrupole_coupling_size_MHz": 1.69, "highest_NQR_line_MHz": 0.493}, "Zr2": {"Vzz_1e21_V_per_m2": -0.07, "asymmetry": 0.78, "isotope": "91Zr", "quadrupole_coupling_size_MHz": 0.303, "highest_NQR_line_MHz": 0.083}, "V": {"Vzz_1e21_V_per_m2": -4.81, "asymmetry": 0.08, "Vzz_axis": "along c", "isotope": "51V", "quadrupole_coupling_size_MHz": 6.05, "highest_NQR_line_MHz": 1.3}, "Ru1": {"Vzz_1e21_V_per_m2": 2.26, "asymmetry": 0.05, "isotope": "101Ru", "quadrupole_coupling_size_MHz": 25.2, "highest_NQR_line_MHz": 7.55}, "Ru2": {"Vzz_1e21_V_per_m2": -6.41, "asymmetry": 0.02, "isotope": "101Ru", "quadrupole_coupling_size_MHz": 71.3, "highest_NQR_line_MHz": 21.4}}}, "structure": {"cell": {"a": 3.214, "c": 12.686}, "sites": [["Zr", "1a", 0, 0, 0], ["Zr", "2g", 0, 0, 0.2602], ["V", "1b", 0, 0, 0.5], ["Ru", "2h", 0.5, 0.5, 0.1291], ["Ru", "2h", 0.5, 0.5, 0.3884]], "relaxed_in": "r²SCAN", "starting_structure": "a calculated one from the Alexandria database"}, "ground_state": {"method": "r²SCAN", "program": "dft", "energy_above_hull_meV_per_atom": 63, "magnetic_order": "antiferromagnetic"}, "notes_on_the_results": {"notes": ["By Löwdin's projections, V's d orbitals hold 3.72 electrons, and dxy + dx²−y² − (dxz + dyz)/2 − dz² is −0.29, with z along the axis of Vzz. These counts move charge from anions to cations, so they compare only between sites with like neighbours, and to about 0.03 electron. A positive imbalance makes Vzz more positive, but uneven p orbitals, which aren't counted, often outweigh it.", "At Zr1, Zr2, Ru1 and Ru2, a coarser mesh of k-points may change the gradient by up to a quarter, or by 0.04 × 10²¹ V/m² where it is small."]}, "run_times": {"this_property": ["r²SCAN single point with electric field gradients, 2 runs (16 atoms, spin-polarised): 45 s (320 k-points) and 76 s (768 k-points) on 16 vCPUs (Intel Xeon).", "r²SCAN single point (16 atoms, 320 k-points, spin-polarised): 57 s on 16 vCPUs (Intel Xeon).", "Together these used 47 vCPU-minutes."]}}